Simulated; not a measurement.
{"formula": "BaCu6Ge2S8", "space_group": "Pbcm", "property": "point defect", "of": {"defect": "V on Cu's site", "site": ["Cu", "8e", 0.0517, 0.0042, 0.6285]}, "method": {"name": "DD-RSH-CAM supercell at one k-point, with the atoms held where r²SCAN left them after a search in PBEsol, and corrected for its size", "program": "VASP 6.6.1, with our DFT code for the band gap and the permittivities, and pydefect 0.10.1 for the correction", "known_error": "Only four levels of V to Ni in semiconductors were checked, which were 0.5 eV from measured ones on average and up to 1.2."}, "notes": ["Where V has a partly filled d or f shell, its levels are less sure, since its structures and spins come from semilocal functionals, and a hybrid too can misplace such a shell.", "Only the nearest neighbours are listed, so longer bonds may be left out.", "The remaining notes are on the crystal's structure and ground state.", "r²SCAN puts Cu's and Ag's filled d levels too high, so such a compound's gap is typically 0.6 to 1.1 eV too narrow, and can close."], "caution": "Some of these results are doubtful; see the notes after them.", "structure": {"cell": {"a": 6.109, "b": 11.979, "c": 17.485}, "sites": [["Ba", "4d", 0.0693, 0.2281, 0.25], ["Cu", "8e", 0.0517, 0.0042, 0.6285], ["Cu", "8e", 0.4424, 0.5926, 0.5469], ["Cu", "8e", 0.4924, 0.2059, 0.1247], ["Ge", "4c", 0.0082, 0.25, 0], ["Ge", "4d", 0.4566, 0.9573, 0.25], ["S", "4d", 0.1903, 0.4962, 0.25], ["S", "4d", 0.4219, 0.7716, 0.25], ["S", "8e", 0.2251, 0.63, 0.0556], ["S", "8e", 0.2285, 0.1656, 0.584], ["S", "8e", 0.3128, 0.0269, 0.1404]], "relaxed_in": "r²SCAN", "starting_structure": "a calculated one from the Materials Project"}, "values": {"host_band_gap_eV": 2.58, "stable_charges": null, "transition_levels": [{"charges": "+1/0", "above_valence_band_eV": null, "below_conduction_band_eV": null}, {"charges": "0/-1", "above_valence_band_eV": null, "below_conduction_band_eV": null}]}, "ground_state": {"method": "r²SCAN", "program": "our DFT code", "energy_above_hull_meV_per_atom": 24, "magnetic_order": "none"}, "notes_on_the_results": {"notes": ["Charges from +4 to −4 were calculated, in a supercell of 136 atoms whose images lie 12.2 Å apart. There, at one mean-value k-point, away from Γ, VASP relaxed 56 defect structures with PBEsol, and then, with r²SCAN, the best at each charge that the defect held. A relaxation stops, often at its first step in the second functional, once it is predicted to gain under 4 meV more in the first or 8 meV in the second, and that gain is counted. One that runs out of steps may have up to 50 meV left. The size correction (after Kumagai and Oba) uses a static permittivity of 11.2 to 12.6 by axis. Of three sites it is on the one that is lowest at a charge of +4, by 0.17 and 0.21 eV in PBEsol. Its other charges were started only there, and on another site its levels may differ.", "VASP then ran DD-RSH-CAM on eight of the defect's structures and on the perfect cell, with the atoms held. Those are the states that were stable in r²SCAN or might become so, with any other spin that lay lowest in PBEsol but that neither of the two could hold, and the hybrid hasn't tested any other charge. The valence-band top is the perfect cell's highest level, moved by r²SCAN's step from its k-point to the true top, and the gap of 2.6 eV is DD-RSH-CAM's by our DFT code. DD-RSH-CAM's share of exact exchange falls from 100% at short range to 12% at long range, which is the inverse of the crystal's electronic permittivity, and is half way between at 0.4 Å. In our tests DD-RSH-CAM gives Cu₂O its measured gap, but makes those of CuCl, CuBr and CuI 0.5 to 0.8 eV too wide.", "A charge of +4 isn't counted, since its last carriers are probably the band's own, which only so small a cell holds near the defect.", "As the Fermi level rises through the gap, the defect's charge seems to go from +4 to +1, then 0, then −1. (+4/+1) isn't settled: at a charge of +3, a further electron may well be held like the one before it, but this method can't show by how much. Whatever that state's energy, the charges +4 and +2 cross 0.22 eV above the valence-band top and 2.36 eV below the conduction-band bottom. The charge of +1 may not be stable at all, since the state at a charge of +3 may lie lower. (+1/0) isn't settled, and came out 2.26 eV above the valence-band top and 0.33 eV below the conduction-band bottom. (0/−1) isn't settled, and came out 2.28 eV above the valence-band top and 0.30 eV below the conduction-band bottom.", "Counting from the valence-band top, the study from r²SCAN's energies, in HSE06's gap of 2.1 eV, has (+2/+1) at 0.50 eV; (+1/−1) at 1.70 eV; (−1/−2) at 2.07 eV; (−2/−3) at 2.08 eV. That puts (+2/+1) 1.59 eV, (+1/−1) 0.39 eV, (−1/−2) 0.02 eV and (−2/−3) 0.01 eV below HSE06's conduction-band bottom.", "At a charge of +4, with two unpaired electrons and 88% of the atoms' spin on one V and two Cu, it has 4 S at 2.29 to 2.36 Å, where Cu had 4 S at 2.27 to 2.35 Å, and lies 0.3 Å off the site. At a charge of +1, with three unpaired electrons and 94% of the atoms' spin on one V, it has 4 S at 2.36 to 2.40 Å, where Cu had 4 S at 2.27 to 2.35 Å, and lies 0.3 Å off the site. At a charge of 0, with four unpaired electrons and 87% of the atoms' spin on one V, it has 4 S at 2.35 to 2.48 Å, where Cu had 4 S at 2.27 to 2.35 Å, and lies 0.3 Å off the site. At a charge of −1, with three unpaired electrons and 92% of the atoms' spin on one V, it has 4 S at 2.32 to 2.40 Å, where Cu had 4 S at 2.27 to 2.35 Å, and lies 0.5 Å off the site, and one S atom has moved 1.2 Å off its site.", "At a charge of −3, DD-RSH-CAM leaves a force of 1.0 eV/Å, net of any in the perfect cell, on an atom of a localised state that misses being stable by 0.02 eV, so that state might gain up to some tenths of an eV by relaxing.", "These further numbers aren't settled. By DD-RSH-CAM's own states, at +4, +2, +1, 0, −1, −2, −3 and −4, (+4/+1) lies 0.21 eV above the valence-band top."]}, "run_times": {"this_property": ["Our DFT code, r²SCAN DFPT permittivity and Born charges with their ground state (68 atoms, 24 k-points, further k-points of its own for the field's response): 7.8 min on 16 vCPUs (AMD EPYC).", "Our DFT code, RPA@r²SCAN dielectric matrix at one q-point with its ground state (68 atoms, 2 k-points, 5,337 empty bands, 100 eV screening cutoff): 55 min on 16 vCPUs (AMD EPYC).", "Our DFT code, DD-RSH-CAM single point (68 atoms, 4 k-points): 11 min on 32 vCPUs (AMD EPYC).", "Our DFT code, DD-RSH-CAM's screened stand-in single point with band energies (68 atoms, 4 k-points, bands at 3 k-points): 15 min on 32 vCPUs (AMD EPYC).", "Our DFT code, r²SCAN single point (68 atoms, 8 k-points): 21 s on 16 vCPUs (AMD EPYC).", "Our DFT code, HSE06 single point with band energies (68 atoms, 4 k-points, bands at 3 k-points): 11 min on 32 vCPUs (AMD EPYC).", "Our DFT code, r²SCAN single point with band energies (68 atoms, 20 k-points, bands at 4 k-points): 33 s on 16 vCPUs (AMD EPYC).", "Our DFT code, r²SCAN DFPT Γ-point phonons, permittivity and Born charges with their ground state (68 atoms, 24 k-points, further k-points of its own for the field's response): 22 min on 16 vCPUs (AMD EPYC).", "pydefect, finite-size charge corrections, 70 runs: 2 to 5 s each on 4 vCPUs, summing to 3.6 min.", "Its runs, timed or not, include those on the perfect crystal, and the semilocal search for the defect's structures."]}}